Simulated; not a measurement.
{"formula": "SrB4S7", "space_group": "Pmn2_1", "property": "band gap", "method": {"name": "HSE06, without phonons or spin–orbit coupling, but for the values that name the coupling", "program": "dft", "known_error": "In our tests on 150 semiconductors to which it gave 1 to 4 eV, HSE06 missed the measured gap by 0.3 eV on average, and was up to about 1 eV too narrow in ionic ones."}, "structure": {"cell": {"a": 13.227, "b": 5.511, "c": 5.321}, "sites": [["Sr", "2a", 0, 0.1918, 0], ["B", "4b", 0.1232, 0.6716, 0.4073], ["B", "4b", 0.248, 0.1755, 0.4263], ["S", "2a", 0, 0.8172, 0.5263], ["S", "4b", 0.1252, 0.337, 0.5013], ["S", "4b", 0.1259, 0.7137, 0.0487], ["S", "4b", 0.2392, 0.8418, 0.549]], "relaxed_in": "r²SCAN", "starting_structure": "a calculated one from the Alexandria database"}, "values": {"band_gap_eV": 3.87, "gap_type": "direct", "valence_top_at": "Γ", "conduction_bottom_at": "Γ", "least_direct_gap_eV": 3.87, "band_gap_with_spin_orbit_eV": 3.87}, "ground_state": {"method": "r²SCAN", "program": "dft", "energy_above_hull_meV_per_atom": 15, "band_gap_eV": 3.22, "magnetic_order": "none"}, "notes_on_the_results": {"notes": ["Spin–orbit coupling doesn't change the gap in r²SCAN on this structure, and so is taken not to change HSE06's."]}, "run_times": {"this_property": ["HSE06 single point with band energies (24 atoms, 18 k-points, bands at 10 k-points): 40 s on 16 vCPUs (AMD EPYC).", "r²SCAN+SOC single point with band energies (24 atoms, 24 k-points, with a search for the band edges over many further k-points): 1.9 min on 16 vCPUs (AMD EPYC).", "Together these used 41 vCPU-minutes.", "Of these, the runs added for a study of the band edges with spin–orbit coupling (methods run: r²SCAN+SOC) used 31 vCPU-minutes.", "A calculation may also rest on runs that weren't added for it."]}}